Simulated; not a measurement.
{"formula": "Cd0.938Fe0.062Se", "space_group": "P6_3mc", "property": "random alloy", "of": {"alloy": "Cd1-xFexSe", "x": 0.062}, "method": {"name": "r²SCAN+rVV10 on a special quasirandom cell of 64 atoms, at 0 K and without the entropy of mixing; the gap is HSE06's without spin–orbit coupling, from that cell's highest filled level to its lowest empty one", "program": "The DFT code, and icet 4.0 for the arrangement", "known_error": "In our tests on 44 magnetic insulators of 3d metals, HSE06 missed the measured gap, mostly an edge of absorption, by 0.7 eV on average, and was usually too wide."}, "notes": ["The gap is that of one small arrangement, whose outermost levels may lie on a few atoms, so it can differ in a larger cell.", "In our tests two codes' mixing energies differed by up to 1.3 meV per atom, which here would be 0.04 eV in the interaction parameter.", "The cell's spins were started in the antiferromagnetic order that was found for FeSe. No other start was tried, so a lower state may exist, and a real alloy's spins may be disordered. The mixing energy is taken from each end member's own lowest state, which for CdSe has no moments.", "Without a U, r²SCAN's gap in a compound with moments on an open d shell can be several times too narrow, or missing.", "HSE06 can hold up the moments of an open d shell, and open a false gap in a compound that is really a metal, or make a real gap far too wide.", "r²SCAN+rVV10 can choose the wrong magnetic order for an end member, or give one to a crystal that really has none.", "The cell holds only 2 Fe atoms, so it is a rough stand-in for a random alloy.", "The distances are means over each shared site's 4 nearest atoms."], "caution": "Some of these results are doubtful; see the notes after them.", "structure": {"cell": {"a": 4.294, "c": 7.015}, "sites": [[{"Cd": 0.938, "Fe": 0.062}, "2b", "1/3", "2/3", 0], ["Se", "2b", "1/3", "2/3", 0.3754]], "relaxed_in": "r²SCAN+rVV10", "starting_structure": "one between the relaxed CdSe and FeSe, both begun in the structure of CdSe, which is a measured one from the Crystallography Open Database"}, "values": {"band_gap_eV": 1.7, "mixing_energy_meV_per_atom": 4.0, "interaction_parameter_eV_per_shared_site": 0.137, "formation_energy_eV_per_atom": -0.692, "net_spin_moment_μB_per_atom": 0.0, "mean_sizes_of_spin_moments_in_atomic_spheres_μB": {"Fe": 3.37}, "density_g_per_cm3": 5.57, "volume_Å3_per_atom": 28.01, "volume_above_vegards_law_percent": 0.1, "mean_nearest_neighbour_distances_Å": {"Cd–Se": 2.64, "Fe–Se": 2.47}}, "ground_state": {"method": "r²SCAN+rVV10", "program": "dft", "energy_above_hull_meV_per_atom": 13}, "notes_on_the_results": {"notes": ["Those differ slightly, which adds to the error of any difference between the runs, and can by itself fail a check.", "Among measured and predicted phases the hull is of CdSe (P6_3mc) and FeSe (P4/nmm), and lies 9 meV per atom below the end members in this structure, from which the mixing energy is taken.", "The structure is the supercell's average, in CdSe's symmetry, and the atoms lie up to 0.20 Å from its sites. A learned potential took the relaxation's first steps, and DFT finished it.", "The formation energy is relative to hcp Cd, ferromagnetic bcc Fe and trigonal Se."]}, "run_times": {"this_property": ["r²SCAN+rVV10 single point, 2 runs (4 atoms): 6 s (486 k-points) and 10 s (108 k-points, spin-polarised) on 4 vCPUs (AMD EPYC).", "r²SCAN+rVV10 relaxation (4 atoms, 108 k-points, 5 steps): 6 s on 4 vCPUs (AMD EPYC 9R45).", "r²SCAN+rVV10 single point with band energies, 2 runs (4 atoms, 108 k-points): 7 s (bands at 3 k-points) and 12 s (bands at 64 k-points) on 4 vCPUs (Intel Xeon).", "The learned potential PET-OMat, first guess at the structure, which DFT may not use (4 atoms): 9 s on 4 vCPUs (AMD EPYC).", "r²SCAN+rVV10 single point, 6 runs (spin-polarised): from 22 s (4 atoms, 144 k-points) to 2.0 min (8 atoms, 243 k-points, light settings) on 4 vCPUs (AMD EPYC), summing to 4.2 min.", "r²SCAN+rVV10 single point (8 atoms, 300 k-points, spin-polarised, light settings): 50 s on 16 vCPUs (AMD EPYC).", "r²SCAN+rVV10 relaxation, 2 runs (4 atoms, spin-polarised): 80 s (600 k-points, 8 steps) and 3.5 min (2,890 k-points, 4 steps) on 16 vCPUs (AMD EPYC).", "r²SCAN+rVV10 relaxation (4 atoms, 196 k-points, spin-polarised, 5 steps): 1.8 min on 4 vCPUs (AMD EPYC).", "r²SCAN+rVV10 single point, 3 runs: from 6 s (4 atoms, 486 k-points, light settings) to 27 s (8 atoms, 224 k-points, spin-polarised) on 4 vCPUs (AMD EPYC), summing to 44 s.", "r²SCAN+rVV10 single point, 5 runs (spin-polarised): from 10 s (8 atoms, 300 k-points, light settings) to 6.5 min (64 atoms, 3×3×3 k-mesh) on 16 vCPUs (AMD EPYC), summing to 7.6 min.", "r²SCAN+rVV10 relaxation, 3 runs (spin-polarised): from 15 s (8 atoms, 90 k-points, 6 steps) to 7.7 min (64 atoms, 18 k-points, 4 steps) on 16 vCPUs (AMD EPYC), summing to 8.2 min.", "r²SCAN+rVV10 single point with band energies, 5 runs (spin-polarised): from 10 s (8 atoms, 224 k-points, bands at 8 k-points) to 12 min (64 atoms, 3×3×3 k-mesh, bands at 38 k-points) on 16 vCPUs (AMD EPYC), summing to 22 min.", "The learned potential PET-OMat, relaxations of the shaken end members, with the choice of their supercell (64 atoms): 30 s on 4 vCPUs (AMD EPYC).", "icet and the learned potential PET-OMat, search for a special quasirandom structure, and its relaxation to start DFT from (64 atoms): 21 s on 4 vCPUs (AMD EPYC).", "HSE06 single point with band energies (64 atoms, 4 k-points, bands at 1 k-point, spin-polarised): 9.0 min on 32 vCPUs (Intel Xeon).", "Together these used 17 vCPU-hours.", "Its runs, timed or not, include those on its pure end members."]}}